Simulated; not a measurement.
{"step": "Ti(CH3C(CH2)CH3)Br3* → TiBr3* + CH3C(CH2)CH3*", "face": "γ-TiAl(110)", "about": "Part of a network of reactions for the thermal atomic layer deposition of TiAl on itself. The slab was cut from the crystal at rev-vdW-DF2's lattice (a = 2.808, c = 4.064 Å), and is 8.4 Å thick, with its lowest 57% of atoms held and Al outermost. Its indices are those of the usual four-atom cell, whose a is √2 times that one. In rev-vdW-DF2 it had the lowest surface energy, by only 1 to 3%, of 8 endings of 5 low-index faces that aren't polar, each in its smallest cell, at chemical potentials midway between those of the film's equilibria with its two neighbouring solids. In rev-vdW-DF2's tests of this slab with Cl, CO and an adatom, a finer k-mesh than the energies' moved an energy of adsorption by up to 0.02 eV (1.3%), a wider cell (where the site was the same) by 0.02 eV (1.4%), and more held layers by 0.09 eV (6.0%), where the percentages are of those energies' mean size. The film is taken to be this form of the crystal, though it may grow in another, or be amorphous. The clean slab has no moment in rev-vdW-DF2, but r²SCAN+rVV10 has a magnetic state that is 5 meV an atom lower, which isn't used.", "method": "Plane-wave PAW DFT in our DFT code. rev-vdW-DF2 made the structures and vibrations, from starts that learned potentials proposed, and r²SCAN+rVV10, optB88-vdW and RPBE are single points on those structures. optB88-vdW is close kin to rev-vdW-DF2, so their agreement shows little, and RPBE has no dispersion, so it binds large fragments too weakly. A star marks what is adsorbed. Each fragment is alone in its cell on a clean face, where a film that grows is crowded and rough. Energies are electronic, with no zero-point energy unless they say so. The slab is Al48Ti36, with its lowest 48 atoms held, in a cell of 1.37 nm² by 27.5 Å, with a dipole correction. Its k-mesh is 2×2 shifted for structures and 3×3 for energies, which are extrapolated from a Gaussian smearing of 0.2 eV. Each energy had a search for lower electronic states. rev-vdW-DF2's also tested for a magnet, and the other methods have spin only where it found one. Wavenumbers are with the slab held still, so by the reduced mass the stretch of a bond to one of its atoms is too low, by up to about half where that atom is much the lighter. Reactants and products are each at their lowest found, and apart, from runs that aren't among those timed here. Atoms count as bonded within 1.22 times the sum of their covalent radii plus 0.1 Å, and hollows of different stacking aren't told apart.", "search": "The learned potential PET-MAD began 32 scans, and refined the lowest, which it also tried at 24 other places. Another learned potential climbed from 32 copies of the lowest tops. A second search began from a low pose of Ti(CH3C(CH2)CH3)Br3* that DFT had relaxed. DFT tried 5 of the lowest paths, and a lower one may exist. Moves between sites and conformers are taken to be faster than the step. One calculator jumped between all these structures, which is the likely cause of any warning on its trajectory's energy.", "known_errors": ["Against 15 barriers of small molecules on Ru, Rh, Ir and NiAl, derived from measurements (three are those of functionals that match molecular beams, one of them RPBE), the mean absolute error was 0.41 eV (46% of the mean size) in rev-vdW-DF2, 0.50 (55%) in r²SCAN+rVV10, 0.35 (39%) in optB88-vdW and 0.16 (18%) in RPBE. On average rev-vdW-DF2 put the 7 from the gas 0.56 eV (77%) too low, the 5 splittings on the surface 0.29 eV (31%) too low and the 3 recombinations 0.28 eV (22%) too high. In rev-vdW-DF2, 29 differences between them of over 0.2 eV (0.87 on average) were 58% off, and 86% had the right sign. So rev-vdW-DF2 missed our pass mark (0.2 eV and 25%, with differences under 50% off and 85% right in sign). RPBE met it. Trends between faces are barely tested. No measured case had a halogen, a precursor or a large ligand, or was on Mo or a silicide.", "In all 26 whole reactions that were checked against tabulated enthalpies (of metal halides, carbonyls and RuO₄), all four methods put the way from the gaseous precursor to the film too far uphill, by a mean 1.6 to 1.9 eV a molecule (47% to 57% of the mean size). Their spread doesn't show this error, and how it's shared among the steps is unknown.", "A random 162 steps were searched again on PET-MAD alone, about three times as hard and from another seed. In rev-vdW-DF2 its top was over 0.1 eV lower (about 14% of a typical barrier) in 24, and that much higher in 11. Only 10 of the lower ones were converged saddles that lead to the products, and those were at most 0.5 eV lower.", "As a test of the program alone, VASP made r²SCAN+rVV10 single points on the same structures for 1099 steps of smaller fragments without spin. Its barriers differed from our DFT code's by a mean 0.004 eV (0.6% of their mean size), and by at most 0.03."], "outcome": "On the lowest proposed path DFT found no saddle, and its start relaxed straight to the products. The top is no stationary point: DFT relaxed it with its reacting coordinates held where PET-MAD's path was highest, and with springs on any other bond within the adsorbate that was about to part.", "top_above_the_reactants_eV": {"rev-vdW-DF2": 0.29, "r²SCAN+rVV10": 0.3, "optB88-vdW": 0.25}, "reaction_energy_eV": {"rev-vdW-DF2": -0.09, "r²SCAN+rVV10": -0.08, "optB88-vdW": -0.1, "RPBE": -0.63, "range": "0.55 eV, 244% of their mean size (0.02 eV without RPBE)", "signs": "agree"}, "rates": {"about": "By transition-state theory, at kT/h over the highest in free energy of the top and the two sides, with no tunnelling, diffusion or count of equivalent paths. Where two fragments meet, a constant is per site, and is to be multiplied by both coverages. The adsorbate's atoms vibrate harmonically on a rigid slab, with imaginary modes and those under 50 cm⁻¹ raised to that, which understates the entropy of what is loosely bound.", "°C": [200, 300, 400], "forward": {"rev-vdW-DF2_zero_point_change_to_the_top_eV": 0.03, "rev-vdW-DF2_prefactor_over_the_top_at_300_°C_per_s": "1.1e+14", "log10_rate_constant_per_s": {"rev-vdW-DF2": [10.6, 11.3, 11.7], "r²SCAN+rVV10": [10.5, 11.2, 11.7], "optB88-vdW": [11.0, 11.6, 12.0], "RPBE": [13.0, 13.1, 13.1], "range": [2.5, 1.9, 1.4], "range_without_RPBE": [0.5, 0.4, 0.3]}}, "backward": {"rev-vdW-DF2_zero_point_change_to_the_top_eV": 0.01, "rev-vdW-DF2_prefactor_over_the_top_at_300_°C_per_s": "3.5e+11", "log10_rate_constant_per_s": {"rev-vdW-DF2": [7.4, 8.1, 8.6], "r²SCAN+rVV10": [7.4, 8.1, 8.6], "optB88-vdW": [7.7, 8.4, 8.8], "RPBE": [4.0, 5.2, 6.0], "range": [3.7, 3.2, 2.8], "range_without_RPBE": [0.3, 0.3, 0.2]}}}, "in_rev-vdW-DF2": {"apart": {"Ti(CH3C(CH2)CH3)Br3*": "Ti to 4 Al and 1 Ti; Br to 1 Al (×3); C to 1 Al (×2)", "TiBr3*": "Ti to 4 Al and 1 Ti; Br to 1 Al (×3)", "CH3C(CH2)CH3*": "no bond to the slab"}, "along_the_path": {"top": {"eV_against_the_top_on_the_structures_mesh": 0.0, "parting_Ti1–C5_Å": 3.08, "bonded": "Ti to 4 Al and 1 Ti; Br to 1 Al (×3)"}, "after": {"eV_against_the_top_on_the_structures_mesh": -0.31, "parting_Ti1–C5_Å": 5.83, "bonded": "Ti to 4 Al and 1 Ti; Br to 1 Al (×3)"}}, "at_the_top": {"bonds_to_the_slab_Å": {"Ti1–Ti(s)": [2.74], "Ti1–Al(s)": [2.93, 2.94, 2.94, 2.96], "Br2–Al(s)": [2.55], "Br3–Al(s)": [2.5], "Br4–Al(s)": [2.51]}, "own_bonds_Å": {"Ti1–Br2": 2.6, "Ti1–Br3": 2.69, "Ti1–Br4": 2.61, "C5–C8": 1.35, "C8–C9": 1.5, "C8–C13": 1.5}, "bader_charge_e": -1.07, "bader_charges_e": {"Ti1": 1.1, "Br2": -0.71, "Br3": -0.73, "Br4": -0.72, "C5": -0.16, "C8": -0.01, "C9": 0.02, "C13": 0.02}, "work_function_eV": {"clean": 4.29, "with_it": 4.08}, "d_band_centre_of_the_bonded_atoms_when_clean_eV": 1.13, "moment_of_the_cell_μB": 0.46, "largest_move_of_a_slab_atom_Å": 0.19, "wavenumbers_cm-1": "27 38 41 48 57 67 96 98 104 110 117 120 121 128 153 168 194 206 218 241 384 435 442 727 809 856 932 958 986 1046 1059 1271 1355 1358 1375 1413 1424 1434 1443 1602 2923 2928 2967 2980 3011 3022 3038 3122", "structure_Å": "Ti1 0.00 0.00 1.56; Br2 -1.64 1.77 2.55; Br3 -1.78 -1.70 2.63; Br4 1.70 -1.73 2.54; C5 1.83 1.93 3.11; H6 0.94 2.52 2.95; H7 2.69 2.13 2.47; C8 2.01 1.17 4.22; C9 3.33 0.53 4.52; H10 4.01 0.57 3.66; H11 3.80 1.06 5.37; H12 3.21 -0.52 4.83; C13 0.93 0.95 5.24; H14 0.01 1.50 5.01; H15 1.29 1.26 6.23; H16 0.69 -0.12 5.32; Ti(s) -0.08 -0.06 -1.17; Al(s) 2.13 -1.43 0.09; Al(s) -2.12 -1.48 0.16; Al(s) 2.10 1.32 0.01; Al(s) -2.14 1.36 0.08"}}, "notes": ["Another path has a saddle in rev-vdW-DF2, at +0.16 eV from this top.", "In RPBE the top lies below the reactants or the products, so the barrier is only the rise to the higher of those."], "doubts": ["Some of these results are doubtful; see the notes after them."], "notes_on_the_results": {"doubts": ["TiBr3* has a moment, but r²SCAN+rVV10 would make the whole slab a magnet. So that method ran without spin, and its energy includes rev-vdW-DF2's change with spin, of -0.00 eV.", "TiBr3* has a moment in RPBE that differs from rev-vdW-DF2's by over 2 μB, so that energy may include the slab's own magnetism.", "The top has a moment, but r²SCAN+rVV10 would make the whole slab a magnet. So that method ran without spin, and its energy includes rev-vdW-DF2's change with spin, of -0.02 eV.", "The top has a moment in RPBE that differs from rev-vdW-DF2's by over 2 μB, so that energy may include the slab's own magnetism."]}, "run_times": ["a search for a fragment's poses with the learned potential PET-MAD (100 atoms): 1,623 s on 16 vCPUs (Intel Xeon).", "a search for a step's saddles with the learned potential PET-MAD, 2 runs (100 atoms): 1,739 to 2,110 s each on 16 vCPUs (Intel Xeon).", "rev-vdW-DF2 search for a saddle and its ends in our DFT code, with the learned potential PET-MAD choosing the steps, 3 runs (100 atoms): 1,314 to 8,809 s each on 16 vCPUs (AMD EPYC, Intel Xeon).", "rev-vdW-DF2 relaxation of a slab in our DFT code (84 atoms): 24 s on 16 vCPUs (AMD EPYC).", "rev-vdW-DF2 single point on a slab in our DFT code, with a search for lower electronic states, 4 runs (84 to 100 atoms): 22 to 1,137 s each on 16 vCPUs (AMD EPYC, Intel Xeon).", "r²SCAN+rVV10 single point on a slab in our DFT code, with a search for lower electronic states, 2 runs (84 to 100 atoms): 122 to 249 s each on 16 vCPUs (AMD EPYC).", "optB88-vdW single point on a slab in our DFT code, with a search for lower electronic states, 2 runs (84 to 100 atoms): 37 to 548 s each on 16 vCPUs (AMD EPYC, Intel Xeon).", "RPBE single point on a slab in our DFT code, with a search for lower electronic states, 2 runs (84 to 100 atoms): 27 to 1,618 s each on 16 vCPUs (AMD EPYC, Intel Xeon).", "searches for saddles and their ends with a learned potential, and not DFT (100 atoms): 27 s on one shared H100.", "rev-vdW-DF2 force constants of an adsorbate by finite differences in our DFT code, 3 runs (100 atoms): 892 to 1,239 s each on 16 vCPUs (AMD EPYC, Intel Xeon)."]}